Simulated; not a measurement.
{"formula": "BaNb10SiO19", "space_group": "P6_3", "property": "band gap", "method": {"name": "HSE06, without phonons or spin–orbit coupling", "program": "dft", "known_error": "We have no test on such magnets, and in our tests on 44 magnetic insulators of 3d metals HSE06 missed the measured gap by 0.7 eV on average."}, "notes": ["Whether the gap is direct is judged in the zone of the magnetic cell, which is twice as large as the crystal's primitive cell and folds its bands.", "An atomic sphere holds only a third to three quarters of a 4d or 5d ion's spin.", "The remaining notes are on the crystal's structure and ground state.", "r²SCAN can choose the wrong magnetic order, or give one to a crystal that really has none."], "caution": "Some of these results are doubtful; see the notes after them.", "structure": {"cell": {"a": 7.772, "c": 14.521}, "sites": [["Ba", "2b", "1/3", "2/3", -0.0004], ["Nb", "2b", "1/3", "2/3", 0.2595], ["Nb", "6c", 0.0464, 0.8195, 0.4182], ["Nb", "6c", 0.1145, 0.639, 0.7528], ["Nb", "6c", 0.1368, 0.4503, 0.5917], ["Si", "2a", 0, 0, 0.2012], ["O", "2a", 0, 0, 0.3148], ["O", "6c", 0.0503, 0.7923, 0.9927], ["O", "6c", 0.079, 0.8508, 0.6716], ["O", "6c", 0.0953, 0.6427, 0.5101], ["O", "6c", 0.1001, 0.592, 0.1721], ["O", "6c", 0.1338, 0.4355, 0.839], ["O", "6c", 0.1587, 0.4245, 0.3292]], "relaxed_in": "r²SCAN", "starting_structure": "a calculated one from the Materials Project"}, "values": {"band_gap_eV": 1.2, "gap_type": "indirect, but nearly direct", "least_direct_gap_eV": 1.21, "sizes_of_the_largest_moments_within_atomic_spheres_μB": {"Nb": 0.27}}, "ground_state": {"method": "r²SCAN", "program": "dft", "energy_above_hull_meV_per_atom": 0, "band_gap_eV": 0.59, "magnetic_order": "antiferromagnetic"}, "notes_on_the_results": {"notes": ["HSE06 can hold up moments and open a false gap in a compound of a 4d or 5d metal that is really a metal, as many ruthenates and molybdates are."]}, "run_times": {"this_property": ["HSE06 single point with band energies (124 atoms, 4 k-points, bands at 3 k-points, spin-polarised): 12 min on 32 vCPUs (AMD EPYC)."]}}